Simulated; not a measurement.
{"formula": "Sc6Ni16Si7", "space_group": "Fm-3m", "property": "electric field gradients and quadrupole couplings", "method": {"name": "r²SCAN", "program": "our DFT code", "known_error": "In our tests on 74 crystals, none a known magnet or with a U, 83 quadrupole couplings lay typically 10% from the measured ones, but small ones can be far off, and in four salts with nearly degenerate d orbitals Fe's Mössbauer splittings were mostly 1.6 to 3 times too large."}, "notes": ["The gradients are for atoms at rest. Vzz is the tensor's principal value of largest size. A coupling is the size of eQVzz/h, for the isotope's tabulated quadrupole moment Q (Stone, IAEA, INDC(NDS)-0833, 2021). A site's number counts its element's sites in the structure's order.", "The gradients are those of the magnetic state, whose order, uneven filling of the orbitals or slight distortion can give a site a gradient or an asymmetry that the structure's symmetry forbids. Where it makes a site's atoms differ, the largest is given. An NQR line leaves out the hyperfine field of that order, which would split it."], "caution": "Some of these results are doubtful; see the notes after them.", "structure": {"cell": {"a": 11.354}, "sites": [["Sc", "24e", 0.2883, 0, 0], ["Ni", "32f", 0.1195, 0.1195, 0.1195], ["Ni", "32f", 0.3309, 0.3309, 0.3309], ["Si", "4a", 0, 0, 0], ["Si", "24d", 0, 0.25, 0.25]], "relaxed_in": "r²SCAN", "starting_structure": "a calculated one from the Materials Project"}, "values": {"sites": {"Sc": {"Vzz_1e21_V_per_m2": 2.73, "asymmetry": 0.0, "Vzz_axis": "along ⟨100⟩", "isotope": "45Sc", "quadrupole_coupling_size_MHz": 14.5, "highest_NQR_line_MHz": 3.11}, "Ni1": {"Vzz_1e21_V_per_m2": -0.36, "asymmetry": 0.0, "isotope": "61Ni", "quadrupole_coupling_size_MHz": 1.4, "highest_NQR_line_MHz": 0.698}, "Ni2": {"Vzz_1e21_V_per_m2": 1.16, "asymmetry": 0.0, "isotope": "61Ni", "quadrupole_coupling_size_MHz": 4.53, "highest_NQR_line_MHz": 2.26}, "Si1": {"Vzz_1e21_V_per_m2": 0.0}, "Si2": {"Vzz_1e21_V_per_m2": -1.78, "asymmetry": 0.9}}}, "ground_state": {"method": "r²SCAN", "program": "our DFT code", "energy_above_hull_meV_per_atom": 0, "magnetic_order": "ferromagnetic", "kind_of_order_is_decided_in_this_method": false}, "notes_on_the_results": {"notes": ["Among the atoms of Sc, Vzz lies along 3 different directions.", "The gradient at Ni1 and Ni2 is less sure than the known error says. In our repeats of gradients over 0.3 × 10²¹ V/m² that passed our other checks, our DFT code's and VASP's sizes differed by over a quarter at 17 of 48 sites of Ni and 12 of 44 of Ir, against 4% of all others.", "At Ni1, Ni2 and Si2, a coarser mesh of k-points may change the gradient by up to a quarter, or by 0.04 × 10²¹ V/m² where it is small.", "Where the asymmetry is near 1, Vzz's sign and axis say little.", "The remaining notes are on the crystal's structure and ground state.", "The magnetic order is undecided, since the lowest states are too close to rank with confidence. DFT often gives a metal weak moments that the real one lacks, so this one's may not be real."]}, "run_times": {"this_property": ["Our DFT code, r²SCAN single point with electric field gradients, 2 runs (29 atoms, spin-polarised): 37 s (5×5×5 k-mesh) and 59 s (7×7×7 k-mesh) on 16 vCPUs (AMD EPYC)."]}}